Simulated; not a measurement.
{"formula": "CuSe", "space_group": "Cmcm", "property": "phonon-limited electrical resistivity", "method": {"name": "An attempt at harmonic phonons and their coupling to the electrons by linear response in r²SCAN, without spin–orbit coupling", "program": "dft", "known_error": "In our tests, several metals that have been made had an imaginary phonon in PBEsol, and of the 48 that didn't, three had one in r²SCAN."}, "notes": ["The remaining notes are on the crystal's structure and ground state.", "A real form can lie above another if it is made at high pressure or temperature. DFT can also misrank two forms, as r²SCAN puts rutile above anatase, and hcp Co above bcc."], "structure": {"cell": {"a": 3.933, "b": 6.993, "c": 17.148}, "sites": [["Cu", "4c", 0, 0.081, 0.25], ["Cu", "8f", 0, 0.1522, 0.6112], ["Se", "4c", 0, 0.7538, 0.25], ["Se", "8f", 0, 0.4857, 0.5699]], "relaxed_in": "r²SCAN", "starting_structure": "a calculated one from the Materials Project"}, "values": {"resistivity_300K_microohm_cm": null}, "ground_state": {"method": "r²SCAN", "program": "dft", "energy_above_hull_meV_per_atom": 19, "magnetic_order": "none"}, "notes_on_the_results": {"notes": ["No value is given. In r²SCAN it has an imaginary harmonic phonon, of 3.7i meV at Γ. The crystal may distort, or be held by its atoms' own motion, or the functional may be wrong. A mode this small can also come from too few k-points. In that phonon, Cu has 88% of the atoms' mean square displacement and Se 12%. That displacement is 89% along c and 11% along b. Of the mean square motion between Cu and its nearest neighbours (Se), nearly all is across the bonds.", "The remaining notes are on the crystal's structure and ground state.", "The crystal lies 19 meV per atom above another structure of this formula, one from our own calculations in space group P-3m1."]}, "run_times": {"this_property": ["r²SCAN single point (12 atoms, 40 k-points): 11 s on 4 vCPUs (AMD EPYC).", "r²SCAN single point (12 atoms, 441 k-points): 16 s on 16 vCPUs (AMD EPYC).", "r²SCAN relaxation (12 atoms, 192 k-points, 2 steps): 11 s on 16 vCPUs (AMD EPYC).", "r²SCAN DFPT electron–phonon coupling with its ground state, Boltzmann resistivity and Eliashberg equations, stopped early after an imaginary phonon (12 atoms, 243 k-points, 9-point q-mesh): 4.9 min on 60 vCPUs (Intel Xeon).", "Together these used 5.1 vCPU-hours."]}}